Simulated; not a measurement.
{"formula": "AgCuGa2O4", "space_group": "P-6m2", "property": "point defect", "of": {"defect": "Si on Ga's site"}, "method": {"name": "HSE06 supercell at one k-point, with the atoms held where r²SCAN left them after a search in PBEsol, and corrected for its size", "program": "VASP 6.6.1, with our DFT code for the band gap and the permittivities, and pydefect 0.10.1 for the correction"}, "notes": ["Charges from +1 to −1 were calculated, in a supercell of 96 atoms whose images lie 10.3 Å apart. There, at one mean-value k-point, away from Γ, VASP relaxed nine defect structures with PBEsol, and then, with r²SCAN, the best at each charge that the defect held. A relaxation stops, often at its first step in the second functional, once it is predicted to gain under 4 meV more in the first or 8 meV in the second, and that gain is counted. One that runs out of steps may have up to 50 meV left. The size correction (after Kumagai and Oba) uses a static permittivity of 7.6 to 11.6 by axis.", "Only the nearest neighbours are listed, so longer bonds may be left out.", "A shallow level's depth isn't the hybrid's own, since the model takes its mass and permittivity from the study in r²SCAN.", "The remaining notes are on the crystal's structure and ground state.", "r²SCAN binds monovalent Cu in oxides too weakly against divalent Cu and the metal, by about 0.1 eV for each Cu atom in our test against measurement. So it makes Cu₂O unstable against CuO and Cu, though the real one is stable.", "r²SCAN puts Cu's and Ag's filled d levels too high, so such a compound's gap is typically 0.8 to 1.5 eV too narrow, and can close."], "caution": "Some of these results are doubtful; see the notes after them.", "structure": {"cell": {"a": 2.976, "c": 11.924}, "sites": [["Ag", "1a", 0, 0, 0], ["Cu", "1d", "1/3", "2/3", 0.5], ["Ga", "2i", "2/3", "1/3", 0.2605], ["O", "2g", 0, 0, 0.1763], ["O", "2h", "1/3", "2/3", 0.3449]], "relaxed_in": "r²SCAN", "starting_structure": "a calculated one from the Open Quantum Materials Database"}, "values": {"host_band_gap_eV": 1.64, "stable_charges": [1, 0], "transition_levels": [{"charges": "+1/0", "above_valence_band_eV": 1.58, "below_conduction_band_eV": 0.06, "kind": "shallow donor"}]}, "ground_state": {"method": "r²SCAN", "program": "our DFT code", "energy_above_hull_meV_per_atom": 31, "magnetic_order": "none"}, "notes_on_the_results": {"notes": ["VASP then ran HSE06 on two of the defect's structures and on the perfect cell, with the atoms held. Those are the states that were stable in r²SCAN or might become so, and the hybrid hasn't tested any other charge. The valence-band top is the perfect cell's highest level, moved by r²SCAN's step from its k-point to the true top, and the gap of 1.6 eV is HSE06's by our DFT code.", "As the Fermi level rises through the gap, the defect's charge goes from +1 to 0. (+1/0) is shallow: no deeper state of its electron was found, and a hydrogen-like model with a calculated band mass of 0.47 free-electron masses binds it by roughly 0.063 eV. No negative state was found to be stable in the gap.", "Counting from the valence-band top, the study from r²SCAN's energies, in the same gap, has (+1/0) shallow, about 0.063 eV from the conduction-band bottom by a hydrogen-like model.", "At a charge of +1, it has 6 O at 1.82 Å, where Ga had 6 O at 1.99 Å.", "In HSE06 some of the charge is in a band at a charge of 0, so that state is left out.", "At a charge of −1 the extra electrons spread widely from each of the search's usual starting structures that settled in PBEsol, whose conduction band lies too low. So three distorted starting structures were relaxed again at a k-point where that band lies 0.70 eV higher. None gave a settled structure with those electrons localised in the gap. A DX centre isn't ruled out.", "These further numbers aren't settled. A state at a charge of 0 isn't counted, since some of the charge is in a band. If it is counted, then by HSE06's own states, at +1 and 0, (+1/0) lies 0.10 eV inside the conduction band. The energy of so spread an electron depends on the cell. At its one k-point, the perfect crystal's lowest empty level lies 0.51 eV above the conduction-band bottom, and the electron gains up to 0.12 eV by exchange with itself."], "on_the_method": {"known_error": "Twenty donors' levels were 0.13 eV from measured ones on average, but the eight deeper than 0.1 eV were 0.3 off and the worst 1.2."}}, "run_times": {"this_property": ["Our DFT code, r²SCAN single point (8 atoms, 128 k-points): 8 s on 4 vCPUs (AMD EPYC).", "Our DFT code, HSE06 single point with band energies (8 atoms, 243 k-points, bands at 4 k-points): 70 s on 16 vCPUs (AMD EPYC).", "Our DFT code, r²SCAN single point with band energies (8 atoms, 300 k-points, bands at 4 k-points): 6 s on 4 vCPUs (AMD EPYC).", "Our DFT code, r²SCAN DFPT Γ-point phonons, permittivity and Born charges with their ground state (8 atoms, 363 k-points, further k-points of its own for the field's response): 34 s on 16 vCPUs (AMD EPYC).", "pydefect, finite-size charge corrections, 9 runs: 2 to 3 s each on 4 vCPUs (AMD EPYC), summing to 24 s.", "Its runs, timed or not, include those on the perfect crystal, and the semilocal search for the defect's structures."]}}